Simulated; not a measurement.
{"formula": "NbV3O10", "space_group": "P-4m2", "property": "Seebeck coefficient against doping and temperature", "of": {"carriers": "holes"}, "method": {"name": "Boltzmann equation at a constant relaxation time, on HSE06's bands with spin–orbit coupling, as our own script fitted them to its levels and r²SCAN's", "program": "The DFT code and BoltzTraP2 26.3.1", "known_error": "In our only tests with gaps over 1 eV in r²SCAN, on three oxides and TiCoSb, whose gaps reach 2.2 eV, it fell short of all 14 measured coefficients, typically by a third."}, "notes": ["BoltzTraP2 interpolated the bands from 88 k-points that symmetry leaves distinct, and misses further points near the edges by about 1 meV.", "Each mass is that of one parabolic band with as many holes and the same conductivity or Seebeck coefficient.", "The values without an axis are for grains of all orientations side by side.", "While one sign of carrier conducts, the coefficient depends on how the relaxation time changes with energy, and not on its length. The second set of values has scattering in proportion to the density of states, which in doped crystals missed measurements by more, nearly always falling short, and sometimes had the wrong sign.", "The highest power factor is sought among the dopings of 10¹⁷ to 10²¹ per cm³ that give the coefficient the carriers' own sign, and leave the Fermi level within 0.5 eV of the gap.", "Doping only moves the Fermi level in the static crystal's bands, which is crude at 10²¹ per cm³. Phonon drag and polarons are left out, and whether the crystal can be so doped or so heated isn't calculated.", "The remaining notes are on the crystal's structure and ground state.", "The gap in r²SCAN+rVV10 is typically 20 to 30% too narrow, by our tests."], "values": {"net_doping_per_cm3": [1e+18, 1e+19, 1e+20, 1e+21], "seebeck_coefficient_microvolt_per_K": {"300 K": [597, 400, 210, 67], "600 K": [688, 490, 294, 117], "900 K": [740, 542, 345, 160]}, "seebeck_coefficient_with_scattering_by_density_of_states_microvolt_per_K": {"300 K": [542, 345, 161, 33], "600 K": [631, 433, 239, 66], "900 K": [681, 482, 286, 101]}, "seebeck_coefficient_by_axis_microvolt_per_K": {"a": {"300 K": [599, 402, 213, 70], "600 K": [692, 494, 298, 122], "900 K": [744, 546, 349, 164]}, "c": {"300 K": [592, 394, 204, 57], "600 K": [676, 477, 281, 102], "900 K": [724, 526, 329, 144]}}, "conductivity_over_relaxation_time_1e18_per_ohm_m_s": {"300 K": [0.012, 0.12, 1.2, 11], "600 K": [0.011, 0.11, 1.1, 9.4], "900 K": [0.0092, 0.092, 0.9, 7.9]}, "conductivity_over_relaxation_time_by_axis_1e18_per_ohm_m_s": {"a": {"300 K": [0.013, 0.13, 1.3, 12], "600 K": [0.012, 0.12, 1.2, 11], "900 K": [0.011, 0.11, 1.1, 9.4]}, "c": {"300 K": [0.0093, 0.093, 0.91, 7.3], "600 K": [0.0078, 0.078, 0.76, 6.1], "900 K": [0.0062, 0.062, 0.6, 5.0]}}, "fermi_level_below_the_valence_band_top_eV": {"300 K": [-0.12, -0.05, 0.01, 0.15], "600 K": [-0.29, -0.17, -0.04, 0.12], "900 K": [-0.49, -0.31, -0.13, 0.09]}, "conductivity_mass_in_electron_masses": {"300 K": [2.3, 2.3, 2.4, 2.6], "600 K": [2.6, 2.6, 2.6, 3.0], "900 K": [3.1, 3.1, 3.1, 3.6]}, "seebeck_mass_in_electron_masses": {"300 K": [2.2, 2.2, 2.3, 2.3], "600 K": [2.3, 2.3, 2.3, 2.2], "900 K": [2.2, 2.2, 2.2, 2.2]}, "highest_power_factor_over_relaxation_time_1e10_W_per_m_K2_s": {"300 K": 6.1, "600 K": 14, "900 K": 20}, "doping_at_that_power_factor_per_cm3": {"300 K": 3e+20, "600 K": 5e+20, "900 K": 9e+20}, "seebeck_coefficient_at_that_power_factor_microvolt_per_K": {"300 K": 130, "600 K": 160, "900 K": 171}, "gap_of_these_bands_eV": 2.61}, "structure": {"cell": {"a": 6.606, "c": 4.111}, "sites": [["Nb", "1a", 0, 0, 0], ["V", "1b", 0.5, 0.5, 0], ["V", "2g", 0, 0.5, 0.1527], ["O", "2g", 0, 0.5, 0.7663], ["O", "4j", 0.2278, 0, 0.7417], ["O", "4k", 0.2836, 0.5, 0.2299]], "relaxed_in": "r²SCAN+rVV10", "starting_structure": "a calculated one from the Materials Project"}, "ground_state": {"method": "r²SCAN+rVV10", "program": "dft", "energy_above_hull_meV_per_atom": 98, "magnetic_order": "none"}, "notes_on_the_results": {"notes": ["The bands are r²SCAN's, corrected by a fit to HSE06's own levels at 39 k-points. Near the edges the fit misses a point that is left out of it by about 2 meV, on average.", "The bands have a gap of 2.61 eV, against a gap of 1.52 eV in r²SCAN with spin–orbit coupling.", "Within 0.3 eV of their top, the valence bands have maxima at Γ (one valley)."]}, "run_times": {"this_property": ["r²SCAN single point, 2 runs (14 atoms): 7 s (48 k-points) and 15 s (192 k-points) on 4 vCPUs (AMD EPYC).", "r²SCAN single point with band energies, 2 runs (14 atoms, 48 k-points): 9 s (bands at 3 k-points) and 16 s (bands at 60 k-points) on 4 vCPUs (AMD EPYC).", "r²SCAN+SOC single point with band energies, 4 runs (14 atoms, 48 k-points): from 10 s (bands at 9 k-points) to 29 s (bands at 67 k-points) on 16 vCPUs (AMD EPYC), summing to 67 s.", "Gaussian-process model of a hybrid's correction to the bands, 3 runs: 2 s each on 4 vCPUs (AMD EPYC), summing to 6 s.", "HSE06+SOC single point with band energies, 2 runs (14 atoms, 36 k-points, light settings): 1.8 min (bands at 12 k-points) and 2.5 min (bands at 18 k-points) on 16 vCPUs (AMD EPYC).", "BoltzTraP2, band interpolation and Boltzmann transport (14 atoms, 20 bands, 88 irreducible k-points): 6 s on 4 vCPUs (AMD EPYC).", "BoltzTraP2, band interpolation and search for valleys (14 atoms, 20 bands, 88 irreducible k-points): 2 s on 4 vCPUs (AMD EPYC).", "Together these used 90 vCPU-minutes."]}}